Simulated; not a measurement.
{"formula": "RbAgSbCl6", "space_group": "P312", "property": "refractive index and optical absorption", "method": {"name": "r²SCAN+rVV10 by independent particles, moved to HSE06's gap, without excitons, local fields, phonons or spin–orbit coupling", "program": "dft", "known_error": "We have no test on magnets, and in our tests on 54 other crystals with direct gaps over 1.2 eV, it missed the refractive index measured below the gap by 3% on average."}, "notes": ["The onsets share the error of HSE06's gap. We have no test on such magnets, and in our tests on 44 magnetic insulators of 3d metals HSE06 missed the measured gap by 0.7 eV on average.", "The remaining notes are on the crystal's structure and ground state.", "r²SCAN+rVV10 can choose the wrong magnetic order, or give one to a crystal that really has none."], "caution": "Some of these results are doubtful; see the notes after them.", "values": {"refractive_index_at_long_wavelengths": 1.91, "electronic_permittivity": 3.65, "refractive_index_at_589_nm": 1.93, "refractive_index_at_589_nm_by_polarisation": {"across c": 1.97, "along c": 1.85}, "birefringence_at_long_wavelengths": 0.014, "birefringence_at_589_nm": 0.118, "abbe_number": null, "onset_of_direct_absorption_at_1_per_μm_eV": 0.99, "onset_above_band_gap_eV": 0.04, "onset_of_direct_absorption_at_10_per_μm_eV": 0.99, "direct_absorption_at_589_nm_per_μm": 0, "efficiency_of_an_ideal_solar_cell_0.5_μm_thick_by_direct_absorption_percent": 9.5}, "structure": {"cell": {"a": 6.876, "c": 6.913}, "sites": [["Rb", "1a", 0, 0, 0], ["Ag", "1d", "1/3", "2/3", 0.5], ["Sb", "1f", "2/3", "1/3", 0.5], ["Cl", "6l", 0.381, 0.0221, 0.713]], "relaxed_in": "r²SCAN+rVV10", "starting_structure": "a calculated one from the Alexandria database"}, "ground_state": {"method": "r²SCAN+rVV10", "program": "dft", "energy_above_hull_meV_per_atom": 91, "magnetic_order": "antiferromagnetic", "kind_of_order_is_decided_in_this_method": false}, "notes_on_the_results": {"notes": ["Every transition is moved up by 0.55 eV, which makes the least direct gap 0.99 eV, as in HSE06. The band gap in HSE06 is 0.95 eV, and without phonons nothing is absorbed between the two.", "The transition across r²SCAN+rVV10's least direct gap is weak: its Kane energy 2|p|²/m is 0.08 eV, as a mean over polarisations (0.00 across c and 0.25 along c). No transition at that point up to 3.0 eV higher has a mean Kane energy of 1 eV. But absorption is strong just above that gap, so the transition across the least direct gap doesn't describe the edge.", "Up to 8 eV, the mean ε₂, smoothed by 0.1 eV, has 5 peaks, of which the lowest in energy and the most prominent are 0.69 at 2.5 eV, 0.97 at 3.4 eV, 3.9 at 4.8 eV and 4.7 at 5.8 eV.", "The mean index doesn't rise from 656 nm to 486, where it is 1.89 and 1.89, so it has no Abbe number.", "Sunlight (AM1.5G) offers 51.0 mA/cm² above the band gap of 0.95 eV, of which a film 500 nm thick on a mirror, with no reflection at its front, absorbs 16.3. With only the radiative loss of a perfect absorber with that gap, a film's efficiency would be 9.5%. That is as uncertain as the absorption near the edge.", "The shift exceeds the gap that it corrects, so the strength of the absorption near the edge is uncertain. Where that absorption is strong, the index is uncertain too, even at long wavelengths. In a magnet one shift for all transitions is crude, and those within an ion's own shell, which colour many such crystals, are missing. If p, d or f levels of Sb form a band edge, spin–orbit coupling mixes them, which can brighten a weak or forbidden transition, though not one that parity forbids.", "The remaining notes are on the crystal's structure and ground state.", "The magnetic order is undecided, since the lowest states are too close to rank with confidence.", "The gap depends on the order: in r²SCAN+rVV10 and on the same k-points, another state, with a net moment of 1.0 μB per formula unit, has a gap that is 0.26 eV narrower.", "In r²SCAN+rVV10, a gap as narrow as this crystal's is often half the real one, or less."]}, "run_times": {"this_property": ["HSE06 single point with band energies (18 atoms, 18 k-points, bands at 4 k-points, spin-polarised): 3.4 min on 16 vCPUs (Intel Xeon).", "PBEsol+U single point (18 atoms, 12 k-points, spin-polarised): 15 s on 4 vCPUs (Intel Xeon).", "HSE06 single point (18 atoms, 18 k-points, spin-polarised): 59 s on 16 vCPUs (Intel Xeon).", "r²SCAN+rVV10 single point with independent-particle optics (18 atoms, 75 k-points, 184 bands, k·p interpolation between the k-points, spin-polarised): 78 s on 16 vCPUs (Intel Xeon).", "r²SCAN+rVV10 single point with independent-particle optics (18 atoms, 75 k-points, 1 k-point for the optics, 24 empty bands, spin-polarised): 44 s on 16 vCPUs (Intel Xeon).", "Together these used 1.7 vCPU-hours."]}}